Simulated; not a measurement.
{"material": "Fm-3m Ag(110) on Cmcm FeAl₆(001)", "family": "joints between two conductors", "design": {"substrate": "FeAl6", "film": "Ag", "fit": 1}, "method": "One abrupt interface between two stoichiometric slabs in vacuum, at 0 K, with the film strained to the substrate. Indices are on the axes of each space group's standard setting. Each crystal was relaxed beforehand in r²SCAN+rVV10 in VASP. The learned potential PET-MAD ranked its faces and endings, and with D3 chose the arrangement, and but for magnetic metals and some other magnets set the film's thinning and inner displacements and each slab's far face, which DFT holds as they are. r²SCAN+rVV10 in our DFT code (PAW, 480 eV, dipole correction) relaxed up to 6 Å on each side of the interface, and the same atoms of each slab alone, for up to three pairs of endings. The values are those of the pair with the highest work of separation less the cost of its two cuts, which is the potential's less what the bare slabs gain in DFT.", "check_against_measurements": {"summary": "The works were compared with published values for 30 pairs. The 6 pairs of solid elements, whose values rest on estimated surface energies, were 0.27 J/m² off (root mean square), but the 24 of a metal on a carbide, nitride or boride, mostly measured as liquid drops and then raised by 28% (the median by which the solid metals' calculated surface energies exceed their liquids' measured surface tensions), were 1.3 J/m² too high on average, and their differences hardly beat predicting none (1.15 against 1.26 J/m²). The work functions of 41 faces, nearly all of elements, were 0.31 eV off, and 0.11 eV too low on average. Works between other compounds, and the distance, are unchecked. About a fifth of the library was added after this comparison: most of its magnets, ordered alloys and semimetals, every crystal of over 24 atoms, and those with Pr, Nd or a noble gas.", "properties": {"work of separation": {"bar": "missed, with an error in a change of 1.18 J/m², against a bar of 0.45 and 1.44 for predicting no change", "least_change_taken_as_resolved": "1.45 J/m²"}, "contact potential": {"bar": "missed, with an error in a change of 0.41 eV, against a bar of 0.30 and 0.82 for predicting no change", "least_change_taken_as_resolved": "0.45 eV"}}}, "warnings": ["Nothing tests how far the two crystals would react in time, or whether this interface could be grown. Other faces, endings or oxygen contents can give very different values."], "caution": "Some of these results are doubtful; see the notes after them.", "substrate": {"formula": "FeAl6", "space_group": "Cmcm", "lattice_lengths_A": [7.368, 6.39, 8.665], "face": "(001)", "cells_in_the_ending": 1, "outer_planes_before_relaxing": "Al, FeAl₂ at 1.3 Å, Al at 2.6 Å", "on_the_relaxed_bare_face": "each element's outermost atom lies at a depth of 0.0 Å for Al and 2.0 Å for Fe", "bare_work_function_eV": 4.1}, "film": {"formula": "Ag", "space_group": "Fm-3m", "lattice_lengths_A": [4.083, 4.083, 4.083], "face": "(110)", "cells_in_the_ending": 1, "outer_planes_before_relaxing": "Ag, Ag at 1.4 Å, Ag at 2.9 Å", "note": "The lattice lengths are the unstrained crystal's, and the bare levels the strained film's.", "bare_work_function_eV": 4.24}, "fit": "4 cells of Ag(110) on 2 of FeAl₆(001), with [1-1-2] along [1-10], in 47.1 Å² and 74 atoms; the film is strained by +2.7% and −2.8% in the plane and +0.4% along its normal", "values": {"work_of_separation_J_per_m2": 2.4, "shortest_distance_across_A": 2.49, "contact_potential_eV": 0.14}, "standard_errors": {"work_of_separation_J_per_m2": 0.01, "contact_potential_eV": 0.08, "shortest_distance_across_A": 0.02}, "definitions": {"work_of_separation_J_per_m2": "The energy to part the interface into two relaxed slabs, with the film still strained.", "shortest_distance_across_A": "The shortest distance between an atom of the substrate and one of the film.", "contact_potential_eV": "The film's work function less the substrate's, on the bare faces that join.", "standard_errors": "Rough allowances for tied endings, a field in a slab, charge in r²SCAN's bands or a semimetal's gap on the k-mesh. They aren't statistical, and leave out the method's own error."}, "search": ["the learned potential PET-MAD, with D3's dispersion, relaxed 30 placings of 3 pairs of endings, and has a work of separation of 2.59 J/m² for this one", "FeAl₆ ends, before relaxing and in one cell of its face, in Al, FeAl₂ at 1.3 Å, Al at 2.6 Å"], "other_endings": ["in the same DFT with FeAl₆ ending in Al, Al₂ at 0.9 Å, Al at 1.7 Å, which ranks 0.07 J/m² behind: contact potential −0.02 eV and work of separation 2.42 J/m², with a bare work function of 4.26 eV for FeAl₆ and Ag–Al nearest across (its joined cell's furthest atom, of Al, moved 1.77 Å; less sure, for a rearranged joined cell)", "in the same DFT with FeAl₆ ending in Al₂, Al at 0.9 Å, FeAl₂ at 2.2 Å, which ranks 0.27 J/m² behind: contact potential −0.40 eV and work of separation 2.12 J/m², with a bare work function of 4.64 eV for FeAl₆ and Ag–Al nearest across (its joined cell's furthest atom, of Al, moved 0.47 Å)", "another pair of endings ties with the first, in this ranking or in the potential's alone, so its values could have come first"], "bonding": "shortest distance across 2.49 Å (Ag–Al, the film's atom first); contacts within 1.17 times their covalent radii and 0.7 Å of both atoms' shortest: Ag–Al 40.4 per nm² at 2.49–3.07 Å, Ag–Fe 6.4 per nm² at 2.79–3.13 Å", "structure": {"cell_A": [[4.877, 0.0, 0.0], [1.38, 9.655, 0.0], [0.0, 0.0, 38.4]], "symbols": "Al Al Al Fe Al Al Al Al Al Al Fe Al Al Al Al Al Al Fe Al Al Al Al Al Al Fe Al Al Al Al Al Al Fe Al Al Al Al Al Al Fe Al Al Al Ag Ag Ag Ag Ag Ag Ag Ag Ag Ag Ag Ag Ag Ag Ag Ag Ag Ag Ag Ag Ag Ag Ag Ag Ag Ag Ag Ag Ag Ag Ag Ag", "substrate_atoms": 42, "positions_from_the_learned_potential_A": [[0.99, 0.42, 7.6], [4.3, 3.99, 7.49], [3.26, 1.71, 8.21], [4.62, 0.16, 9.74], [2.84, 4.25, 9.85], [0.79, 2.49, 9.52], [3.3, 1.7, 10.92], [4.61, 3.93, 11.86], [0.88, 0.91, 11.87], [2.17, 3.12, 12.71], [0.85, 4.64, 14.03], [2.64, 0.53, 14.03], [4.67, 2.29, 14.03], [2.14, 3.12, 15.36], [0.94, 0.83, 16.2], [4.57, 4.05, 16.16], [3.34, 1.74, 17.11], [4.64, 0.22, 18.27], [3.11, 4.22, 18.42], [0.85, 2.55, 18.4], [3.34, 1.66, 19.79], [1.68, 5.25, 7.6], [4.99, 8.82, 7.49], [3.95, 6.54, 8.21], [5.31, 4.98, 9.74], [3.53, 9.08, 9.85], [1.48, 7.32, 9.52], [3.99, 6.53, 10.92], [5.3, 8.76, 11.86], [1.56, 5.74, 11.87], [2.86, 7.95, 12.71], [1.54, 9.47, 14.03], [3.33, 5.36, 14.03], [5.36, 7.11, 14.03], [2.85, 7.92, 15.38], [1.68, 5.68, 16.14], [5.18, 8.87, 16.18], [3.92, 6.56, 17.45], [5.59, 4.98, 18.16], [3.53, 9.16, 18.52], [1.39, 7.48, 18.18], [4.87, 5.59, 20.27], [4.51, 3.65, 30.91], [2.08, 3.65, 29.58], [4.52, 3.66, 28.08], [2.08, 3.65, 26.65], [4.51, 3.65, 25.16], [2.05, 3.65, 23.71], [4.45, 3.67, 22.21], [1.97, 3.81, 20.73], [1.2, 6.07, 30.91], [3.64, 6.07, 29.58], [1.2, 6.07, 28.08], [3.64, 6.06, 26.65], [1.2, 6.06, 25.25], [3.62, 6.06, 23.76], [1.16, 6.09, 22.47], [2.61, 6.72, 20.22], [2.76, 8.48, 30.91], [5.2, 8.48, 29.58], [2.77, 8.48, 28.08], [5.21, 8.48, 26.65], [2.77, 8.48, 25.21], [5.21, 8.5, 23.75], [2.77, 8.47, 22.36], [5.12, 8.46, 20.69], [2.95, 1.24, 30.91], [0.51, 1.24, 29.58], [2.95, 1.24, 28.08], [0.51, 1.24, 26.65], [2.97, 1.25, 25.2], [0.56, 1.24, 23.72], [3.05, 1.23, 22.34], [0.81, 1.03, 20.72]], "relaxed_positions_A": [[0.99, 0.42, 7.6], [4.3, 3.99, 7.49], [3.26, 1.71, 8.21], [4.62, 0.16, 9.74], [2.84, 4.25, 9.85], [0.79, 2.49, 9.52], [3.3, 1.7, 10.92], [4.61, 3.93, 11.86], [0.88, 0.91, 11.87], [2.17, 3.12, 12.71], [0.85, 4.64, 14.03], [2.64, 0.53, 14.03], [4.67, 2.29, 14.03], [2.15, 3.11, 15.37], [0.94, 0.83, 16.23], [4.56, 4.07, 16.18], [3.34, 1.75, 17.14], [4.64, 0.25, 18.3], [3.07, 4.22, 18.45], [0.84, 2.55, 18.43], [3.33, 1.66, 19.83], [1.68, 5.25, 7.6], [4.99, 8.82, 7.49], [3.95, 6.54, 8.21], [5.31, 4.98, 9.74], [3.53, 9.08, 9.85], [1.48, 7.32, 9.52], [3.99, 6.53, 10.92], [5.3, 8.76, 11.86], [1.56, 5.74, 11.87], [2.86, 7.95, 12.71], [1.54, 9.47, 14.03], [3.33, 5.36, 14.03], [5.36, 7.11, 14.03], [2.86, 7.91, 15.39], [1.67, 5.69, 16.18], [5.18, 8.86, 16.21], [3.9, 6.56, 17.47], [5.55, 4.97, 18.2], [3.53, 9.18, 18.54], [1.36, 7.49, 18.25], [4.88, 5.65, 20.29], [4.51, 3.67, 30.93], [2.08, 3.67, 29.6], [4.52, 3.67, 28.1], [2.08, 3.66, 26.67], [4.5, 3.65, 25.2], [2.05, 3.66, 23.74], [4.46, 3.68, 22.25], [1.98, 3.83, 20.8], [1.2, 6.08, 30.93], [3.64, 6.08, 29.6], [1.2, 6.08, 28.1], [3.64, 6.08, 26.67], [1.19, 6.08, 25.28], [3.62, 6.07, 23.81], [1.16, 6.11, 22.51], [2.61, 6.73, 20.26], [2.76, 8.49, 30.93], [5.2, 8.49, 29.6], [2.77, 8.5, 28.1], [5.21, 8.49, 26.67], [2.78, 8.49, 25.24], [5.21, 8.52, 23.78], [2.78, 8.49, 22.39], [5.13, 8.49, 20.72], [2.95, 1.25, 30.93], [0.51, 1.25, 29.6], [2.95, 1.25, 28.1], [0.51, 1.25, 26.67], [2.97, 1.26, 25.23], [0.57, 1.26, 23.75], [3.05, 1.25, 22.36], [0.81, 1.04, 20.75]], "largest_force_eV_per_A": 0.016}, "notes_on_the_results": {"warnings": ["The joined cell has rearranged, moving an atom of Al in FeAl₆ by 1.3 Å and an atom of Ag in Ag by 1.4 Å, and another search could end elsewhere.", "Alone, the slab of FeAl₆ has rearranged, moving an atom of Al by 2.6 Å. Its bare levels are that slab's, and the work is measured against it."]}, "run_times": ["structure search with the learned potential PET-MAD and D3 (74 atoms): 121 s on 16 vCPUs (Intel Xeon).", "r²SCAN+rVV10 relaxation of a slab in our DFT code, 7 runs (32 to 74 atoms): 45 to 251 s each on 16 vCPUs (Intel Xeon).", "r²SCAN+rVV10 single point of a slab in our DFT code, 7 runs (32 to 74 atoms): 39 to 281 s each on 16 vCPUs (AMD EPYC, Intel Xeon)."]}